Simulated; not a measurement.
{"title": "Diffusion of Na through Mo₂C, by Mo vacancies", "series": ["Guests in Mo₂C, on the Mo site", "Na in conducting carbides, on a metal's site"], "method": "Plane-wave PAW DFT in our DFT code, in a neutral periodic cell of the ideal crystal, of fixed size, at 0 K, with no zero-point energy or spin–orbit coupling. The learned potentials PET-MAD-S 1.6 and PET-OMat-S 1.0 proposed starting structures, and give none of the values. r²SCAN relaxed them with quicker settings: a 2×2×2 k-mesh, a smearing of 0.2 eV, coarser grids, larger cores for a host's late metals, and plane waves that fade out around 390 eV. r²SCAN's energies are single points at those structures, on a 6×6×5 mesh (interpolated from a coarser one) with that cutoff at 450 eV and a search for lower electronic and magnetic states, and are extrapolated from a smearing of 0.1 eV to none. PBEsol, RPBE and optB86b-vdW gave single points on the coarse mesh, with spin only where r²SCAN has moments and with those structures stretched to each one's own lattice, and take r²SCAN's correction for the mesh.", "search": "As the barrier was high, each potential led a search of its own. In the one that is kept, the potential found 52 forms and tried 257 paths between them. Over both, r²SCAN made 60 relaxations, screened the saddles that could matter by single points, and made 58 climbing-image elastic bands, from bent starts. No saddle's vibrations were calculated. The search allows one vacancy, within 5.6 Å of the guest, and at most one host atom on a wrong site, so it leaves out clusters of vacancies. This is diffusion through the perfect lattice, while in a real film grain boundaries are often much faster.", "definitions": "The migration barrier is the highest saddle of the lowest path found on which the guest can travel without end, over the defect's lowest form. The pair has to travel as a whole, so the vacancy must also get round the guest, or leave it and come back. A binding energy is positive where the two attract. The activation energies are the highest saddle over the lone guest on its site, with and without the cost of making the vacancy, and hold at low temperature while few guests are paired. But where a vacancy costs less than the binding energy, most guests on these sites are paired in equilibrium, so the one with equilibrium vacancies counts from the pair, and equals the migration barrier. Clusters aren't allowed for. A guest that prefers another sort of site has to pay that difference too. A removed host atom goes to a reservoir at either of two limits. Each is where the host meets that pure element (body-centred cubic Mo; diamond) or, if that comes first, where the other element's vacancies cost nothing. Each method has its own limits, which are named as in r²SCAN. These are outer bounds, which ignore antisites, the host's other compounds and any that the guest would form. A relaxation volume is by how much the defect would swell the crystal at a fixed shape (which the bulk modulus also assumes), and directions are on the conventional cell's three axes.", "known_errors": "Against measurements, the main method's activation energies with equilibrium vacancies, taken at a pure element's chemical potential or midway between the two and not at these records' narrower limits, were 51% off on average (2.25 eV, and at worst 101% too high, for Mo in MoSi₂) for 10 cases in TiC, ZrC, NbC, NiAl, MoSi₂, TiSi₂, CoSi₂ and TiN, and 9 were too high. That misses our mark for the values. The other functionals erred alike. The cell's size and the search's limits explain a part. The rest, which wasn't tested, is probably that real samples are off stoichiometry, and diffuse by clusters of defects or along boundaries. So diffusion in a real film may be many decades faster. The barrier wasn't checked apart from the other terms. In tests, a final mesh 1.6 times as dense moved 9 barriers by 0.01 eV on average (0.4% of their size, and 0.03 eV at most), and 21 vacancies' formation energies by 0.03 eV on average (1.4% of their size, and 0.13 eV at most). Cells of twice the size moved 14 barriers by 0.09 eV on average (3.0% of their size, and 0.39 eV at most), and 12 vacancies' formation energies by 0.07 eV on average (2.3% of their size, and 0.29 eV at most). VASP in our DFT code's place moved 7 barriers by 0.01 eV on average (0.3% of their size, and 0.02 eV at most), and 4 vacancies' formation energies by 0.01 eV on average (0.3% of their size, and 0.02 eV at most). The search can miss a lower path or form. Of 53 routes that a test searched again, twice as hard and with other potentials, 4 ended with a saddle or a resting form over 0.1 eV lower, and 2 with one that much higher, by up to 23% of the barrier. Binding energies are less sure in proportion. The denser mesh moved 7 of them by 0.03 eV on average (9% of their size, and 0.06 eV at most), and the larger cells moved 10 by 0.04 eV (10%, and 0.14 eV at most).", "host": {"name": "Mo₂C", "structure": "anti-α-PbO₂ type", "space_group": "Pbcn (60)", "r²SCAN lattice constants, Å": [4.725, 6.052, 5.209], "r²SCAN bulk modulus, GPa": 308, "supercell": "144 sites, at least 12.05 Å from their images", "formation energy, eV per atom": {"r²SCAN": -0.17, "PBEsol": -0.2, "RPBE": -0.18, "optB86b-vdW": -0.19}, "r²SCAN mean Bader charges, e": {"Mo": 0.8, "C": -1.61}, "r²SCAN chemical potentials, in eV from the pure elements'": {"Mo-rich": {"Mo": 0.0, "C": -0.51}, "C-rich": {"Mo": -0.25, "C": 0.0}}}, "values": {"migration barrier, eV": {"r²SCAN": 3.36, "PBEsol": 3.53, "RPBE": 3.34, "optB86b-vdW": 3.42}, "vacancy's formation energy, eV": {"against pure Mo": {"r²SCAN": 2.52, "PBEsol": 2.93, "RPBE": 2.46, "optB86b-vdW": 2.77}, "Mo-rich": {"r²SCAN": 2.52, "PBEsol": 2.93, "RPBE": 2.46, "optB86b-vdW": 2.77}, "C-rich": {"r²SCAN": 2.27, "PBEsol": 2.63, "RPBE": 2.19, "optB86b-vdW": 2.49}}, "activation energy with equilibrium vacancies, eV": {"Mo-rich": {"r²SCAN": 5.08, "PBEsol": 5.65, "RPBE": 4.99, "optB86b-vdW": 5.37}, "C-rich": {"r²SCAN": 4.82, "PBEsol": 5.34, "RPBE": 4.72, "optB86b-vdW": 5.09}}, "binding energy of the lowest pair, eV": {"r²SCAN": 0.81, "PBEsol": 0.82, "RPBE": 0.81, "optB86b-vdW": 0.82}, "activation energy at a fixed concentration of vacancies, eV": {"r²SCAN": 2.55, "PBEsol": 2.72, "RPBE": 2.53, "optB86b-vdW": 2.6}, "r²SCAN binding energy of a pair 5.2 Å apart, partly with the quicker settings, eV": -0.01, "the path's highest hop that moves the guest": {"in which": "the guest moves 2.93 Å", "its top over the lowest pair, eV": {"r²SCAN": 2.06, "PBEsol": 2.06, "RPBE": 1.95, "optB86b-vdW": 2.04}}, "directions": "That barrier is for travel along [0 0 1] or any equivalent. A vacancy that goes further than 5.6 Å from the guest wasn't tried, and might open more directions at that barrier.", "migration barrier within the (0 1 0) plane or any equivalent (an upper bound), eV": {"r²SCAN": 3.44, "PBEsol": 3.58, "RPBE": 3.41, "optB86b-vdW": 3.46}, "migration barrier in all three dimensions (an upper bound), eV": {"r²SCAN": 3.53, "PBEsol": 3.58, "RPBE": 3.55, "optB86b-vdW": 3.46}, "agreement": "r²SCAN, PBEsol, RPBE and optB86b-vdW put the migration barrier from 3.34 to 3.53 eV, a spread of 6% of r²SCAN's value."}, "rates": {"about": "Each is log₁₀ of a rate in s⁻¹, as ν exp(−E/kT) with that functional's energy. ν is 3.8 THz, the frequency in a sine-shaped well of the limiting hop's r²SCAN height, length and mass. That leaves out the entropy and the number of equivalent hops, which can add two or more decades, and an error of 0.1 eV is 0.75 decades at 400 °C.", "one pair's passages over the highest saddle": {"100 °C": {"r²SCAN": -32.8, "PBEsol": -35.2, "RPBE": -32.5, "optB86b-vdW": -33.6}, "400 °C": {"r²SCAN": -12.6, "PBEsol": -13.9, "RPBE": -12.4, "optB86b-vdW": -13.0}, "800 °C": {"r²SCAN": -3.2, "PBEsol": -4.0, "RPBE": -3.1, "optB86b-vdW": -3.5}}}, "the lowest form, in r²SCAN": {"form": "The guest lies off the sites, 1.4 Å from the nearest. Empty sites: Mo (1.4 Å from the guest), Mo (1.5 Å from the guest).", "guest's nearest atoms' distances, Å": {"C": [2.52, 2.55, 2.7, 2.71, 2.74, 2.75], "Mo": [2.7, 2.71, 2.78, 2.78]}, "guest's Bader charge, e": 0.79, "guest's Bader volume, Å³": 7.2, "guest's moment, μB": 0.0, "relaxation volume, Å³": -3.4, "atoms around the guest (x y z from it, Å)": "C -0.06 2.19 1.25; C -0.01 -2.21 -1.26; C 2.25 0.71 -1.31; Mo 1.17 -0.79 -2.30; Mo -1.23 0.75 2.29; C 2.27 -0.77 1.27; C -2.31 -0.74 1.29; C -2.33 0.73 -1.28; Mo 1.27 -2.44 0.36; Mo -1.33 2.41 -0.37; Mo 1.15 -0.77 2.99; Mo -1.21 0.74 -3.00; Mo 1.20 2.26 -2.23; Mo -1.26 -2.29 2.21"}, "the highest saddle, in r²SCAN": {"on a hop in which": "an atom of Mo moves 2.9 Å", "that atom's nearest atoms' distances, Å": {"C": [2.06, 2.11], "Mo": [2.56, 2.58]}, "guest's nearest atoms' distances, Å": {"C": [2.21, 2.22, 2.24]}, "guest's Bader charge, e": 0.78, "guest's Bader volume, Å³": 6.7, "guest's moment, μB": 0.0, "relaxation volume, Å³": 1.4, "atoms around the guest (x y z from it, Å)": "C 1.25 -1.53 -0.99; C -1.35 0.01 1.76; C -1.22 1.61 -0.97; Mo -2.26 1.67 0.83; Mo 2.44 -1.50 0.72; Mo 2.34 0.07 -1.83; Mo -0.16 -1.48 2.63; Mo 0.00 1.53 2.62; Mo 0.12 -3.03 -0.10; Mo 2.45 1.63 0.82; Mo 0.01 -1.51 -2.67; Mo -0.03 1.59 -2.66; Mo -2.48 0.19 -1.85; Mo -0.03 3.14 -0.06"}, "path": {"about": "Energies here are r²SCAN's with the quicker settings, over form A, which is the lowest with the final ones. These hops can be repeated without end, and each round advances the guest by 5.21 Å along [0 0 1] on average.", "forms": {"A": {"energy, eV": 0.0, "form": "The guest lies off the sites, 1.4 Å from the nearest. Empty sites: Mo (1.4 Å from the guest), Mo (1.5 Å from the guest)."}, "B": {"energy, eV": 0.77, "form": "The guest is on a site of Mo, 0.12 Å from its centre. Empty site: Mo (5.5 Å from the guest)."}, "C": {"energy, eV": 0.95, "form": "The guest is on a site of Mo, 0.29 Å from its centre. Empty site: Mo (2.7 Å from the guest)."}, "D": {"energy, eV": 1.03, "form": "The guest is on a site of Mo, 0.09 Å from its centre. Empty site: Mo (3.0 Å from the guest)."}, "E": {"energy, eV": 0.96, "form": "The guest is on a site of Mo, 0.15 Å from its centre. Empty site: Mo (2.9 Å from the guest)."}, "F": {"energy, eV": 0.94, "form": "The guest is on a site of Mo, 0.11 Å from its centre. Empty site: Mo (2.9 Å from the guest)."}, "G": {"energy, eV": 0.85, "form": "The guest is on a site of Mo, 0.13 Å from its centre. Empty site: Mo (4.8 Å from the guest)."}, "H": {"energy, eV": 1.04, "form": "The guest is on a site of Mo, 0.06 Å from its centre. Empty site: Mo (3.0 Å from the guest)."}}, "hops": [{"from": "B", "to": "C", "in which": "an atom of Mo moves 2.89 Å", "top, eV": 3.25}, {"from": "C", "to": "D", "in which": "an atom of Mo moves 2.91 Å", "top, eV": 3.23}, {"from": "D", "to": "E", "in which": "the guest moves 2.93 Å", "top, eV": 2.03}, {"from": "E", "to": "F", "in which": "an atom of Mo moves 2.79 Å", "top, eV": 3.22}, {"from": "F", "to": "G", "in which": "an atom of Mo moves 2.9 Å", "top, eV": 3.3}, {"from": "G", "to": "H", "in which": "an atom of Mo moves 2.79 Å", "top, eV": 3.19}, {"from": "H", "to": "H", "in which": "the guest moves 3.04 Å", "top, eV": 1.77}, {"from": "H", "to": "G", "in which": "an atom of Mo moves 2.79 Å", "top, eV": 3.19}, {"from": "G", "to": "F", "in which": "an atom of Mo moves 2.9 Å", "top, eV": 3.3}, {"from": "F", "to": "E", "in which": "an atom of Mo moves 2.79 Å", "top, eV": 3.22}, {"from": "E", "to": "D", "in which": "the guest moves 2.93 Å", "top, eV": 2.03}, {"from": "D", "to": "C", "in which": "an atom of Mo moves 2.91 Å", "top, eV": 3.23}, {"from": "C", "to": "C", "in which": "the guest moves 2.43 Å", "top, eV": 1.47}, {"from": "C", "to": "B", "in which": "an atom of Mo moves 2.89 Å", "top, eV": 3.25}]}, "run_times": ["r²SCAN relaxation of the perfect supercell, in our DFT code (144 atoms): 133 s on 16 vCPUs (AMD EPYC).", "r²SCAN single points at the full cutoff, on the fine mesh with a search for lower electronic states, and on the coarse mesh, in our DFT code, 2 runs (143 to 144 atoms): 696 to 727 s each on 32 vCPUs (AMD EPYC).", "single points in PBEsol, RPBE, optB86b-vdW, in our DFT code, 2 runs (143 to 144 atoms): 348 to 395 s each on 8 vCPUs (AMD EPYC).", "relaxations of a reference crystal or molecule in each functional, in our DFT code, 8 runs (1 to 12 atoms): 5 to 66 s each on 8 vCPUs (AMD EPYC, Intel Xeon).", "a search for forms and paths with the learned potential PET-OMat-S 1.0, which only proposes structures (143 atoms): 1,894 s on 8 vCPUs (AMD EPYC).", "a stretch of the search for the lowest path, which is many r²SCAN relaxations and elastic bands, in our DFT code, 2 runs (143 atoms): 753 to 858 s each on one H100.", "a search for forms and paths with the learned potential PET-MAD-S 1.6, which only proposes structures (143 atoms): 2,815 s on 8 vCPUs (Intel Xeon).", "r²SCAN single points at the full cutoff, on the fine mesh with a search for lower electronic states, and on the coarse mesh, in our DFT code, 10 runs (143 to 144 atoms): 42 to 65 s each on one H100.", "single points in PBEsol, RPBE, optB86b-vdW, in our DFT code, 2 runs (143 to 144 atoms): 18 to 68 s each on one H100.", "a search for single sites' forms with the learned potential PET-OMat-S 1.0, which only proposes structures, 2 runs (143 to 144 atoms): 68 to 343 s each on 4 vCPUs (AMD EPYC, Intel Xeon).", "r²SCAN relaxations of one site, in our DFT code, 2 runs (143 to 144 atoms): 173 to 1,645 s each on 8 vCPUs (AMD EPYC, Intel Xeon 6975P-C)."]}